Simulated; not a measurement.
{"formula": "Pt3Cu2Zn4", "space_group": "C2/m", "property": "plasma frequency and Fermi velocity", "method": {"name": "r²SCAN", "program": "The DFT code and BoltzTraP2 26.3.1", "known_error": "In our tests on 28 metals, its plasma frequencies missed the measured ones by 13% in the median and were mostly too high, most of all in the magnets Fe and FeSn, at 1.7 and 2.6 times the measured."}, "notes": ["BoltzTraP2 interpolated the bands from 4004 irreducible k-points. The sums over the Fermi surface are at 300 K, without spin–orbit coupling. The plasma frequency is Drude's, unscreened. All electrons are taken to have one mean free path λ, which isn't calculated. Correlations that make electrons heavier are left out."], "values": {"plasma_frequency_eV": 6.48, "rms_fermi_velocity_1e5_m_per_s": 8.82, "resistivity_times_mean_free_path_1e-16_ohm_m2": 10.6, "lowest_plasma_frequency_eV": 5.64, "highest_plasma_frequency_eV": 7.32, "resistivity_times_mean_free_path_along_best_axis_1e-16_ohm_m2": 8.42, "resistivity_times_mean_free_path_along_worst_axis_1e-16_ohm_m2": 14.1}, "structure": {"cell": {"a": 8.304, "b": 3.844, "c": 8.018, "beta": 105.49}, "sites": [["Pt", "2a", 0, 0, 0], ["Pt", "4i", 0.3304, 0, 0.422], ["Cu", "4i", 0.3361, 0, 0.7814], ["Zn", "4i", 0.0081, 0, 0.3368], ["Zn", "4i", 0.334, 0, 0.1063]], "relaxed_in": "r²SCAN", "starting_structure": "a calculated one from the Alexandria database"}, "ground_state": {"method": "r²SCAN", "program": "dft", "energy_above_hull_meV_per_atom": 61, "magnetic_order": "none"}, "notes_on_the_results": {"notes": ["The plasma frequency is 7.32 eV at 14° from a, 6.37 along b and 5.64 at 14° from the normal to the ab plane, with a root mean square of 6.48. On their own k-mesh, these sums have 0.28 states per eV and atom at the Fermi level.", "The resistivity times λ is 8.42 × 10⁻¹⁶ Ω m² at 13° from a, 10.8 along b and 14.1 at 13° from the normal to the ab plane, with a harmonic mean of 10.6."]}, "run_times": {"this_property": ["r²SCAN single point with band energies, 9 runs (9 atoms, 384 k-points): from 12 s (bands at 164 k-points) to 35 s (bands at 1,335 k-points) on 16 vCPUs (AMD EPYC), summing to 3.1 min.", "BoltzTraP2, band interpolation and Boltzmann transport, 3 runs (9 atoms, 5 bands): from 14 s (164 irreducible k-points) to 18 s (1,214 irreducible k-points) on 4 vCPUs (AMD EPYC), summing to 48 s.", "BoltzTraP2, band interpolation and Boltzmann transport (9 atoms, 5 bands, 4,004 irreducible k-points): 42 s on 32 vCPUs (AMD EPYC).", "Together these used 76 vCPU-minutes."]}}